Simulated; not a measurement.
{"formula": "Ge2SeS3", "space_group": "Cm", "property": "band gap under pressure", "method": {"name": "r²SCAN+rVV10, from cells of slightly less and more volume with the shape and atoms relaxed, at 0 K", "program": "dft", "known_error": "In our tests of r²SCAN on nine mostly stiff crystals without moments, the gap's dE/d ln V was on average 1.0 eV from the measured one and its dE/dP 7 meV per GPa, though a soft crystal's error per GPa can be many times that."}, "notes": ["Its molecules, chains or layers are only weakly bound to one another, so the modulus, and any slope per GPa, is rough.", "The remaining notes are on the crystal's structure and ground state.", "The gap in r²SCAN+rVV10 is typically 20 to 30% too narrow, by our tests."], "caution": "Some of these results are doubtful; see the notes after them.", "structure": {"cell": {"a": 10.684, "b": 5.924, "c": 6.087, "beta": 123.72}, "sites": [["Ge", "4b", 0, 0.2481, 0], ["Se", "2a", 0.367, 0, 0.6424], ["S", "2a", 0.1325, 0, 0.9321], ["S", "2a", 0.6237, 0, 0.3258], ["S", "2a", 0.8732, 0, 0.0813]], "relaxed_in": "r²SCAN+rVV10", "starting_structure": "a calculated one from the Open Quantum Materials Database"}, "values": {"gap_slope_with_pressure_meV_per_GPa": -220, "gap_slope_with_log_volume_eV": 2.51, "least_direct_gap_slope_with_log_volume_eV": 1.32, "hydrostatic_bulk_modulus_GPa": 11.4}, "ground_state": {"method": "r²SCAN+rVV10", "program": "dft", "energy_above_hull_meV_per_atom": 42, "band_gap_eV": 1.86, "magnetic_order": "none"}, "notes_on_the_results": {"notes": ["With 2% less and more volume (steps of 0.02 in ln V), and the shape and atoms relaxed, the pressure changes by +0.25 and −0.21 GPa, which is a bulk modulus of 11.4 GPa. Each 1% of volume changes a by 0.39%, b by 0.08% and c by 0.59%, and the angles too.", "The r²SCAN+rVV10 gap changes by −51 meV when squeezed and by +49 meV when stretched, so dE/d ln V is 2.51 eV and dE/dP is −219.7 meV per GPa.", "The least direct gap changes by −25 meV when squeezed and by +27 meV when stretched, so its dE/d ln V is 1.32 eV and its dE/dP is −115.5 meV per GPa.", "Its elastic constants didn't settle whether the structure is mechanically stable, and these results are for it with its symmetry kept."]}, "run_times": {"this_property": ["r²SCAN+rVV10 relaxation in a fixed cell, 9 runs (6 atoms, 240 k-points): from 8 s (1 step) to 21 s (5 steps) on 16 vCPUs (AMD EPYC), summing to 2.1 min.", "r²SCAN+rVV10 single point with band energies, 3 runs (6 atoms): from 13 s (60 k-points, bands at 66 k-points) to 15 s (4×4×4 k-mesh, bands at 75 k-points) on 4 vCPUs (AMD EPYC), summing to 42 s.", "Together these used 36 vCPU-minutes."]}}